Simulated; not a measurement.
{"title": "A matched pair for the selective deposition of HfO₂: HfCp(NMe₂)₃, with BuCCH as the inhibitor, on Ru(0001) and on HfO₂", "precursor": "HfCp(NMe₂)₃ [(cyclopentadienyl)tris(dimethylamido)hafnium]", "inhibitor": "BuCCH [1-hexyne]", "co-reactant": "H₂O [water]", "series": ["Selective deposition: HfCp(NMe₂)₃ [(cyclopentadienyl)tris(dimethylamido)hafnium], after each inhibitor, on two surfaces. The first is bare Ru(0001), and the second is amorphous HfO₂ with 6.7 OH per nm²"], "method": "Plane-wave PAW DFT, on periodic slabs. Learned potentials quenched any glass and proposed the poses and paths, and r²SCAN+rVV10 refined the lowest, so it gives the structures, bond lengths and charges. The other functionals' energies are single points on those structures, with hybrids only where the slab has a gap. A lower pose or path may exist, and only a few sorts of first reaction were searched. On a layer those were up to three sorts at what is left of the surface, and one attack on the inhibitor.", "known_errors": "Such calculations failed our test of whether they predict a measured selectivity. A kinetic rule, which we fixed beforehand, turned their energies into a call of growth on one surface, on the other, or with no selectivity. It was right for 22 of 50 published cases (44%), where always saying “no selectivity” is right for 25. Of the 25 selective cases it got 6 and had 3 backwards, and it called 9 of the other 25 selective. Where all the functionals agreed it was right for 19 of 38. On 24 further cases it got 11, as does that same guess. This tests the slabs, the energies and that rule together, and says nothing of any one energy's accuracy. The simpler comparisons of rates that are given here weren't tested themselves, and neither they nor the methods' agreement should be read as a forecast of whether or where a film grows. Each surface is one small, ideal patch, which is taken to stay as it is. A rate is that of the most reactive site that was found, however scarce, so a face with few such sites can seem as reactive as one with many. Steps, grain boundaries, dirt, later reactions, the precursor's decomposition in the gas and the growth of nuclei are left out, so a ratio of first steps' rates isn't a film's selectivity. This method's transition states missed our check against measurements: r²SCAN+rVV10 put 18 of 19, mostly of small molecules on silicon and metals, lower against the gas than experiments do, and was off by 0.38 eV on average (76% of their mean size, or 3.7 decades in a rate at 250 °C), and rev-vdW-DF2 by 0.30 eV (59%). A second check judged r²SCAN+rVV10's mean errors by pass marks that we fixed beforehand. Its measurements are mostly of small molecules, and its desorptions mostly of weakly bound ones, near 200 K. The 55 free-energy barriers to desorption from metals were 22% off, mostly too high, which passes, but is no better than guessing one value for all (rev-vdW-DF2 was 30% off, mostly too low, and misses). Without Au and Ag r²SCAN+rVV10's error is 32%, which would miss. The 31 on bare oxides and graphite were 18% off, which passes (rev-vdW-DF2 was 29% off, and misses). The 20 prefactors of desorption were 1.5 decades off, mostly too high, which only just passes, but is no better than guessing one value for all. The 16 free-energy barriers to a first reaction on metals were 26% off, mostly too low, which misses (rev-vdW-DF2 was 26% off, mostly too low, and misses). The 14 free-energy barriers to a layer's decomposition on metals were 51% off, mostly too high, which misses, and is no better than guessing one value for all (rev-vdW-DF2 was 50% off, and misses). The worst was four times too high, in a perfect layer that left its fragments no free site, and 3 more layers gave no value. The 10 chances that a precursor reacts at a collision were 4.2 decades off, too high in 8, which misses, and is no better than guessing one value for all (rev-vdW-DF2 was 4.0 decades off, too high in 8, and misses). About half of those references are our estimates from the dose that saturates a face, whereas the calculation is for its best site. The 12 chances that H₂ or CH₄ reacts at a collision with a metal were 1.6 decades off, too high in 12, which passes (rev-vdW-DF2 was 1.0 decades off, too high in 10, and passes). The 43 full layers' densities were 27% off, which misses. On metals the outcome was right for 42 of 43 molecules that react on heating, and 18 of 27 that leave whole, which misses. Another 5 of its slowest cases hadn't ended. No rate was checked for a precursor of Mo, Ru or Hf, on a native oxide, or for any precursor on a layer.", "definitions": "Energies are electronic ones, in eV, with no zero-point term. A binding energy, a top and a reaction energy count from the surface and the molecule apart, and are negative where they lie lower. A reaction's top is its highest saddle, or what stands in for one, and its products may lie higher still. Its barrier is that top above the whole molecule's bound state, as it's given. No barrier was searched between that state and the gas or a path's start, so the desorption barrier is taken as the binding's size. A reaction's values are those of the site where its path was followed, and its product may lie lower at another. A table of the fastest reaction's rates takes each method's own fastest at each temperature. But on a layer each reaction's way in from the gas was followed too, and gives the top where it's the harder step. A layer's loss counts from the intact layer, with any co-reactant apart. It's that of one of the better-held molecules, so a weaker one may go sooner, and the last ones later. A method that has no value for it is given r²SCAN+rVV10's in the fates. Those and the uptakes are a freshly dosed layer's, before any co-reactant. A star marks what is bound to the surface, and ·H a molecule or ligand that has taken up a hydrogen.", "rates": {"about": "Rates are by transition-state theory, from each named method's energies on r²SCAN+rVV10's structures, with a value for each temperature. The spread is the range of the methods' logarithms. rev-vdW-DF2 and optB88-vdW are close kin, so their agreement shows little. Gases are ideal, with their translation, rigid rotation, symmetry number and spin. Calculated vibrations are r²SCAN+rVV10's harmonic ones, of the whole molecule and of the surface's light atoms that it engages. A small imaginary one counts as real, and any under 50 cm⁻¹ is raised to that. Estimated vibrations come from a rule of ours, which turns a gas's rigid motions into soft vibrations and is fitted to calculated ones, so their prefactors are only typical ones. On 919 calculated states, most of them outside that fit, it misses the free energy's thermal part by 12% on average (about 13-fold in a rate at 280 °C), and by far more with bulky ligands, so it's shifted to match a like calculated state where there is one. For a bulky precursor that is bonded or reacting on an insulator's layer, that shift instead comes from fits of ours to how tightly its structure is held, made on about 4,000 calculated states. With each face left out in turn, they miss those states' thermal part by 5% on average (about threefold in a rate at 250 °C). They're less sure in the most crowded states, and at a top that is no saddle. On a conductor's layer the same fits are used, and are less sure, since they were made on insulators. They're corrected there by half of their mean miss on the clean face, for that precursor or else for others. Every site is taken to cover 0.2 nm², to match the calculated one, to ignore its neighbours and to trap each molecule that strikes it while it's empty. Desorption follows from that by detailed balance. “At once” marks a constant over kT/h, about 10¹³ s⁻¹, where this theory fails and no spread is given. A reaction's rate is how fast an unreacted site is converted for good, if that were its only reaction. A product can fall back until its by-product leaves, or until a further step uses it up, which is assumed to take a second. Only the time that a site spends unreacted is counted, so a rate can exceed that step's. A layer's group that leaves as a molecule counts as lost only once it's in the gas. An H atom that splits off an arriving molecule on a metal is assumed not to return. The rate includes the wait for a molecule, so it can't exceed the collisions, and methods that all reach that limit may still differ on the barrier. Tunnelling, other conformers and a weakly bound molecule's free gliding are left out, so the spread isn't the whole error. These are single steps on an ideal face, and not rates of growth.", "celsius": [150, 250, 350], "pressures_Pa": {"precursor": 10, "inhibitor": 100, "co-reactant": 100}}, "surfaces": {"Ru(0001)": {"is": "bare Ru(0001)", "work_function_eV": {"r²SCAN+rVV10": 5.15}}, "HfO₂": {"is": "amorphous HfO₂ with 6.7 OH per nm²", "note": "This is one patch of 1.2 nm² of one glass, whose sites differ from each other and from other patches'.", "slab's_band_edges_from_the_vacuum_eV": {"r²SCAN+rVV10": {"highest_filled": -5.69, "lowest_empty": -1.4}, "HSE06-D3(BJ)": {"highest_filled": -6.39, "lowest_empty": -1.07}}}}, "precursor_on_the_clean_surfaces": {"HfO₂": {"cell": "1.19 nm², 105 atoms before the gas, 1×1 k-points and 540 eV", "doubts": ["Some of these results are doubtful; see the notes after them."], "whole_molecule": {"shortest_distances_Å": {"its Hf to the face's O": 2.12, "its N to the face's Hf": 2.43, "its N to the face's H": 1.7}, "its_most_stretched_bond": "Hf–N, by 14%", "bader_charge_of_the_bound_molecule_e": 0.07, "binding_energy_eV": {"r²SCAN+rVV10": -1.75, "rev-vdW-DF2": -1.42, "optB88-vdW": -1.76, "HSE06-D3(BJ)": -1.78, "ωB97M-V": -1.88, "spread": "0.46 eV (26%)"}, "vibrations": "calculated"}, "fastest_reaction_by_r²SCAN+rVV10_at_250_C": {"equation": "O–H* + HfCp(NMe₂)₃ → O–Hf(C₅H₅)(NMe₂)₂* + HNMe₂", "doubts": ["Some of these results are doubtful; see the notes after them."], "sort": "exchange of its NMe₂ with the face's O–H", "lengths_at_its_top_Å": {"O–H, parting": 1.12, "H–N, forming": 1.45, "Hf–O, forming": 2.11}, "reaction_energy_with_the_by_product_in_the_gas_eV": {"r²SCAN+rVV10": -1.68, "rev-vdW-DF2": -1.4, "optB88-vdW": -1.63, "HSE06-D3(BJ)": -1.87, "ωB97M-V": -1.83, "spread": "0.47 eV (28%)"}, "the_same_with_the_product_settled_to_a_lower_form_which_the_rates_do_not_use_eV": {"r²SCAN+rVV10": -1.89, "rev-vdW-DF2": -1.62, "optB88-vdW": -1.85, "HSE06-D3(BJ)": -2.09, "ωB97M-V": -2.02, "spread": "0.47 eV (25%)"}, "desorption_barrier_of_the_by_product_eV": {"r²SCAN+rVV10": 0.79, "rev-vdW-DF2": 0.63, "optB88-vdW": 0.79, "HSE06-D3(BJ)": 0.6, "ωB97M-V": 0.87, "spread": "0.27 eV (34%)"}, "vibrations": "calculated", "log10_prefactor_per_second_at_250_C": 12.5, "notes_on_the_results": {"doubts": ["Another proposed path, which might be lower, came to nothing in DFT."]}}, "other_reactions": [{"equation": "HfCp(NMe₂)₃ → Hf(C₅H₅)(NMe₂)₂* + NMe₂*", "doubts": ["Some of these results are doubtful; see the notes after them."], "notes_on_the_results": {"doubts": ["No barrier was found.", "At 250 °C its product mostly falls back.", "On its path the molecule comes near its periodic image, so the values include that contact.", "Its reaction energy is that of a lower form of the product, to which no way was calculated."]}}, {"equation": "O–H* + HfCp(NMe₂)₃ → O–Hf(NMe₂)₃* + CpH", "doubts": ["Some of these results are doubtful; see the notes after them."], "r²SCAN+rVV10": {"reaction_energy_with_the_by_product_in_the_gas_eV": -0.36, "the_same_with_the_product_settled_to_a_lower_form_which_the_rates_do_not_use_eV": -1.19}, "notes_on_the_results": {"doubts": ["On its path the molecule comes near its periodic image, so the values include that contact."]}}], "notes_on_the_results": {"doubts": ["The face has rearranged under the bound molecule, in that 1 of its Hf–O bonds parted. The binding includes that, and no barrier to it was searched for."]}}}, "inhibitor_on_the_clean_surfaces": {"Ru(0001)": {"cell": "1.01 nm², 64 atoms before the gas, 3×3 k-points and 510 eV", "whole_molecule": {"shortest_distances_Å": {"its C to the face's Ru": 2.13}, "its_most_stretched_bond": "C–C, by 19%", "bader_charge_of_the_bound_molecule_e": -0.67, "binding_energy_eV": {"r²SCAN+rVV10": -3.71, "rev-vdW-DF2": -3.35, "optB88-vdW": -3.19, "spread": "0.52 eV (14%)"}, "vibrations": "calculated", "desorption": {"log10_prefactor_per_second_at_250_C": 19.0, "log10_rate_constant_per_second": {"r²SCAN+rVV10": [-25.0, -16.6, -10.9], "rev-vdW-DF2": [-20.8, -13.1, -8.0], "optB88-vdW": [-18.8, -11.6, -6.7], "spread": [6.2, 5.0, 4.2]}}}, "fastest_reaction_by_r²SCAN+rVV10_at_250_C": {"equation": "BuCCH → C₆H₉* + H*, by C–H scission", "doubts": ["Some of these results are doubtful; see the notes after them."], "sort": "scission of its C–H bond", "lengths_at_its_top_Å": {"C–H, parting": 1.57}, "bader_charge_of_the_gas's_atoms_at_its_end_e": -1.05, "reaction_energy_eV": {"r²SCAN+rVV10": -3.86, "rev-vdW-DF2": -3.42, "optB88-vdW": -3.21, "spread": "0.65 eV (17%)"}, "vibrations": "calculated", "log10_prefactor_per_second_at_250_C": 13.3, "notes_on_the_results": {"doubts": ["By r²SCAN+rVV10 at 250 °C its H could return within a second, so its rate holds only if that H is carried off."]}}}}, "inhibitor_layers": {"Ru(0001)": {"form": "a layer of C₆H₉ from BuCCH, held by C–Ru bonds (BuCCH → C₆H₉* + ½ H₂)", "molecules_in_the_cell": 10, "molecules_per_nm2": 6.3, "height_Å": 7.8, "bonds_to_the_face": {"C–Ru": {"for_each_molecule": 5.0, "mean_Å": 2.12}}, "share_of_the_face_hidden_from_above": 1.0, "widest_opening_from_above_Å": 0.1, "widest_opening_with_one_missing_Å": 1.7, "energy_of_adding_the_first_eV": {"r²SCAN+rVV10": -3.19, "rev-vdW-DF2": -2.88, "optB88-vdW": -2.74, "spread": "0.45 eV (14%)"}}, "HfO₂": {"form": "a layer of C₆H₉ from BuCCH, held by C–Hf bonds, in place of some of the face's OH (BuCCH + OH* → C₆H₉* + H₂O)", "molecules_in_the_cell": 6, "molecules_per_nm2": 5.0, "height_Å": 5.5, "bonds_to_the_face": {"C–Hf": {"for_each_molecule": 2.2, "mean_Å": 2.44}}, "share_of_the_face_hidden_from_above": 0.97, "widest_opening_from_above_Å": 1.2, "widest_opening_with_one_missing_Å": 2.6, "face's_protons_left_in_the_cell": {"O–H": 2}, "energy_of_adding_the_first_eV": {"r²SCAN+rVV10": 0.37, "rev-vdW-DF2": 0.45, "optB88-vdW": 0.31, "HSE06-D3(BJ)": 0.15, "ωB97M-V": 0.27, "spread": "0.30 eV (81%)"}, "loss_by_heat": {"equation": "C₆H₉* + H* → BuCCH", "doubts": ["Some of these results are doubtful; see the notes after them."], "reaction_energy_with_the_by_product_in_the_gas_eV": {"r²SCAN+rVV10": 0.56, "rev-vdW-DF2": 0.34, "optB88-vdW": 0.59, "HSE06-D3(BJ)": 0.62, "ωB97M-V": 0.65, "spread": "0.31 eV (55%)"}, "vibrations": "calculated", "log10_rate_per_molecule_per_second": {"r²SCAN+rVV10": [6.2, 7.6, 8.6], "rev-vdW-DF2": [7.6, 8.8, 9.5], "optB88-vdW": [7.6, 8.7, 9.5], "HSE06-D3(BJ)": [5.3, 6.9, 8.0], "ωB97M-V": [3.6, 5.5, 6.8], "spread": [4.0, 3.3, 2.7]}, "notes_on_the_results": {"doubts": ["The step C₆H₉* + H* → BuCCH uses up a cell's 2 remaining acidic H, so by itself it can take at most 2 of its 6 molecules, and only thins the layer.", "The layer is crowded, in that its weakest molecule gains 0.5 eV less than a lone one in r²SCAN+rVV10. Any one molecule's loss can relieve that, so a fast loss may only thin the layer."]}}, "loss_by_H₂O": {"equation": "C₆H₉* + H₂O → BuCCH + OH*", "doubts": ["Some of these results are doubtful; see the notes after them."], "reaction_energy_with_the_by_product_in_the_gas_eV": {"r²SCAN+rVV10": -0.73, "rev-vdW-DF2": -0.74, "optB88-vdW": -0.51, "HSE06-D3(BJ)": -0.55, "ωB97M-V": -0.5, "spread": "0.24 eV (33%)"}, "vibrations": "calculated", "log10_rate_per_molecule_per_second": {"r²SCAN+rVV10": [5.2, 4.7, 4.3], "rev-vdW-DF2": [4.8, 4.3, 3.9], "optB88-vdW": [4.5, 4.0, 3.7], "HSE06-D3(BJ)": [2.6, 2.5, 2.4], "ωB97M-V": [1.5, 1.7, 1.8], "spread": [3.7, 3.0, 2.5]}, "notes_on_the_results": {"doubts": ["The layer is crowded, in that its weakest molecule gains 0.5 eV less than a lone one in r²SCAN+rVV10. Any one molecule's loss can relieve that, so a fast loss may only thin the layer."]}}, "notes_on_the_results": {"doubts": ["At 200 °C, with the inhibitor at 100 Pa and what it gives off at 0.1 Pa, this layer's free energy is about 3.7 eV a cell above that of the clean face, by r²SCAN+rVV10 and a lone molecule's thermal terms. So it would fill only with more of the inhibitor, or less of that gas."]}}}, "precursor_on_a_full_layer": {"Ru(0001)": {"cell": "1.57 nm², with 250 atoms in the slab and its layer, 2×2 k-points and a cutoff of 510 eV", "not_searched": ["No attack on the inhibitor was searched, since none of the usual sorts suits it and this precursor."], "whole_molecule": {"shortest_distances_Å": {"its H to an inhibitor's H": 2.16}, "height_of_its_Hf_above_the_undisturbed_layer's_highest_heavy_atom_Å": 4.1, "bader_charge_of_the_bound_molecule_e": 0.01, "binding_energy_eV": {"r²SCAN+rVV10": -0.63, "rev-vdW-DF2": -0.53, "optB88-vdW": -0.81, "spread": "0.28 eV (44%)"}, "vibrations": "estimated", "desorption": {"log10_rate_constant_per_second": {"r²SCAN+rVV10": ["at once", "at once", "at once"], "rev-vdW-DF2": ["at once", "at once", "at once"], "optB88-vdW": [10.8, 12.4, "at once"]}}}}, "HfO₂": {"note": "These take the layer as given, though r²SCAN+rVV10 doesn't show it to stay at 150 or 250 or 350 °C.", "cell": "1.19 nm², with 183 atoms in the slab and its layer, 1×1 k-points and a cutoff of 540 eV", "not_searched": ["No attack on the inhibitor was searched, since none of the usual sorts suits it and this precursor.", "The clean face's reaction O–H* + HfCp(NMe₂)₃ → O–Hf(NMe₂)₃* + CpH wasn't searched here.", "The clean face's reaction HfCp(NMe₂)₃ → Hf(C₅H₅)(NMe₂)₂* + NMe₂* wasn't searched here."], "whole_molecule": {"shortest_distances_Å": {"its H to an inhibitor's H": 2.18}, "height_of_its_Hf_above_the_undisturbed_layer's_highest_heavy_atom_Å": 0.7, "bader_charge_of_the_bound_molecule_e": 0.01, "binding_energy_eV": {"r²SCAN+rVV10": -0.82, "rev-vdW-DF2": -0.75, "optB88-vdW": -1.14, "HSE06-D3(BJ)": -0.82, "ωB97M-V": -0.96, "spread": "0.39 eV (48%)"}, "vibrations": "estimated", "desorption": {"log10_prefactor_per_second_at_250_C": 19.1, "log10_rate_constant_per_second": {"r²SCAN+rVV10": [10.7, 12.3, "at once"], "rev-vdW-DF2": [11.5, 13.0, "at once"], "optB88-vdW": [6.8, 9.2, 10.8], "HSE06-D3(BJ)": [10.6, 12.3, "at once"], "ωB97M-V": [9.0, 11.0, 12.3], "spread": [4.7, 3.8, null]}}}}}, "precursor_on_a_layer_with_one_molecule_missing": {"Ru(0001)": {"cell": "1.57 nm², with 235 atoms in the slab and its layer, 2×2 k-points and a cutoff of 510 eV", "not_searched": ["No attack on the inhibitor was searched, since none of the usual sorts suits it and this precursor."], "whole_molecule": {"shortest_distances_Å": {"its Hf to an inhibitor's H": 3.48}, "height_of_its_Hf_above_the_undisturbed_layer's_highest_heavy_atom_Å": 3.8, "bader_charge_of_the_bound_molecule_e": 0.02, "binding_energy_eV": {"r²SCAN+rVV10": -0.59, "rev-vdW-DF2": -0.52, "optB88-vdW": -0.78, "spread": "0.26 eV (44%)"}, "vibrations": "estimated", "desorption": {"log10_rate_constant_per_second": {"r²SCAN+rVV10": ["at once", "at once", "at once"], "rev-vdW-DF2": ["at once", "at once", "at once"], "optB88-vdW": [11.1, 12.7, "at once"]}}}}, "HfO₂": {"note": "These take the layer as given, though r²SCAN+rVV10 doesn't show it to stay at 150 or 250 or 350 °C.", "cell": "1.19 nm², with 170 atoms in the slab and its layer, 1×1 k-points and a cutoff of 540 eV", "not_searched": ["No attack on the inhibitor was searched, since none of the usual sorts suits it and this precursor.", "The clean face's reaction O–H* + HfCp(NMe₂)₃ → O–Hf(NMe₂)₃* + CpH wasn't searched here.", "The clean face's reaction HfCp(NMe₂)₃ → Hf(C₅H₅)(NMe₂)₂* + NMe₂* wasn't searched here."], "whole_molecule": {"shortest_distances_Å": {"its H to an inhibitor's H": 2.05}, "height_of_its_Hf_above_the_undisturbed_layer's_highest_heavy_atom_Å": 0.7, "bader_charge_of_the_bound_molecule_e": 0.01, "binding_energy_eV": {"r²SCAN+rVV10": -0.87, "rev-vdW-DF2": -0.69, "optB88-vdW": -1.15, "HSE06-D3(BJ)": -0.83, "ωB97M-V": -1.07, "spread": "0.46 eV (53%)"}, "vibrations": "estimated", "desorption": {"log10_prefactor_per_second_at_250_C": 19.1, "log10_rate_constant_per_second": {"r²SCAN+rVV10": [10.1, 11.8, 13.0], "rev-vdW-DF2": [12.3, "at once", "at once"], "optB88-vdW": [6.8, 9.2, 10.7], "HSE06-D3(BJ)": [10.6, 12.2, "at once"], "ωB97M-V": [7.7, 9.9, 11.4], "spread": [5.5, null, null]}}}}}, "comparison": {"about": "These are calculated steps on ideal slabs, and no forecast of whether or where a film grows, even where the methods agree. A rule that we built on such steps called 22 of 50 published cases of selective deposition rightly (44%), where always saying “no selectivity” gets 25. What follows comes from the same states as the rates above. The precursor's uptake is how often an empty site gains it for at least a second. Where the bound molecule stays that long, every collision is assumed to count, less any that a calculated saddle before that state turns back. Otherwise it's the collisions times the chance of its likeliest reaction that leaves its central atom there. It has a range where a product can fall back or carry that atom off, or where the whole molecule, if it ignored its neighbours, would fill most sites but leaves within a second, as the further step that uses that state up takes a second or no time. Where r²SCAN+rVV10 has a by-product leave within that second, its calculated exit is the further step, and gives no range. By our own criterion the inhibitor stays where a lone molecule takes the layer's form within 100 s at 100 Pa, and then can't return to the gas within a second. A form that loses an H to a metal, or an acidic one to a bare metallic nitride's N or a metal's adsorbed O (whose hop to the metal is assumed), stays instead unless it's over 0.2 eV uphill in free energy, with that H adsorbed or gone as H₂ at 0.1 Pa, and always where we lack the H's energy. The layer is then taken to be complete, unless heat removes one of its molecules, or takes one over the top of a scission on a metal (other than a β hydrogen's), within a second, which may only thin it, and the precursor then has no rate. Nor has it where a form that wouldn't last crosses such a top, or loses one of two fragments other than H, sooner than it returns to the gas. Otherwise, where no form stays the surface is taken to be clean, though a few molecules may still break there, and where only another form does, whose layer wasn't calculated, the precursor has no rate. A layer is full by our own cut-off on what a further molecule gains, and a missing molecule's site is as it was before the inhibitor came. Further bonds, cross-links and reactions of a molecule's leftover ligands are left out, and only a few sorts of loss were searched. A form that has given off a by-product is assumed not to return, though on a hydroxylated oxide it might, by taking a neighbouring OH's proton.", "the_inhibitor's_fate": {"Ru(0001)": {"note": "These leave out its decomposition, which has no calculated rate.", "r²SCAN+rVV10": ["stays unless it decomposes", "stays unless it decomposes", "stays unless it decomposes"], "rev-vdW-DF2": ["stays unless it decomposes", "stays unless it decomposes", "stays unless it decomposes"], "optB88-vdW": ["stays unless it decomposes", "stays unless it decomposes", "stays unless it decomposes"]}, "HfO₂": {"r²SCAN+rVV10": ["has no known fate (its layer's energies and a lone molecule's disagree)", "is thinned by heat", "is thinned by heat"], "rev-vdW-DF2": ["reacts too slowly to stay", "has no known fate (its layer's energies and a lone molecule's disagree)", "is thinned by heat"], "optB88-vdW": ["has no known fate (its layer's energies and a lone molecule's disagree)", "is thinned by heat", "is thinned by heat"], "HSE06-D3(BJ)": ["is thinned by heat", "is thinned by heat", "is thinned by heat"], "ωB97M-V": ["has no known fate (its layer's energies and a lone molecule's disagree)", "is thinned by heat", "is thinned by heat"]}}, "log10_of_the_precursor's_uptake_on_Ru(0001)_over_that_on_HfO₂": {"without the inhibitor": {"r²SCAN+rVV10": [0.0, 0.0, 0.0], "rev-vdW-DF2": [0.0, 0.0, 0.3], "optB88-vdW": [0.0, 0.0, 0.0], "spread": [0.0, 0.0, 0.3]}}, "at_250_C": {"the inhibitor": "By r²SCAN+rVV10, on Ru(0001) the inhibitor stays unless it decomposes, and on HfO₂ it is thinned by heat. On Ru(0001) no rate is given for the layer's loss by heat or H₂O. On HfO₂ heat removes a better-held molecule of the layer in about 10^-8 s (C₆H₉* + H* → BuCCH, +0.6 eV), but that uses up the acidic H, and so only thins it. What that leaves can differ from the calculated gap. On HfO₂ H₂O removes a better-held molecule of the layer in about 10^-5 s (C₆H₉* + H₂O → BuCCH + OH*, -0.7 eV), which may only thin it, as it's crowded. What that leaves can differ from the calculated gap. By rev-vdW-DF2, on HfO₂ it has no known fate (its layer's energies and a lone molecule's disagree).", "without the inhibitor": "By r²SCAN+rVV10, on Ru(0001) the precursor binds by 3.5 eV and stays, and is assumed to be taken up at every collision, which is an upper limit, as any barrier on its way in is left out. On HfO₂ the precursor is taken up by reacting (O–H* + HfCp(NMe₂)₃ → O–Hf(C₅H₅)(NMe₂)₂* + HNMe₂), at about 10^4 s⁻¹. Its calculated uptake is within tenfold on the two by all 3 methods. It's over 1 s⁻¹ on both by all 3 methods."}}, "run_times": {"about": "Measured hours of all the calculations that this pair draws on, most of which other records share. A card is a GPU.", "programs": ["dft", "dft", "PET-MAD-S 1.6.0", "dft-python", "simple-dftd3 1.7"], "r²SCAN+rVV10": {"core_hours": 2263.04, "card_hours": 0.13}, "rev-vdW-DF2": {"core_hours": 229.39}, "optB88-vdW": {"core_hours": 226.31}, "HSE06-D3(BJ)": {"core_hours": 160.94, "card_hours": 0.13}, "ωB97M-V": {"core_hours": 485.58, "card_hours": 0.31}, "searches, and other runs": {"core_hours": 1023.79, "card_hours": 0.36}}}